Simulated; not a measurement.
{"formula": "BiGaRh2S6", "space_group": "P2_1/m", "property": "Seebeck coefficient against doping and temperature", "of": {"carriers": "holes"}, "method": {"name": "Boltzmann equation at a constant relaxation time, on r²SCAN's bands with spin–orbit coupling", "program": "The DFT code and BoltzTraP2 26.3.1", "known_error": "In our tests on 18 doped crystals with gaps under 1 eV in r²SCAN, it missed 76 measured coefficients by 24 μV/K in the median, and nine in ten by under 100."}, "notes": ["BoltzTraP2 interpolated the bands from 216 k-points that symmetry leaves distinct, and misses further points near the edges by about 2 meV.", "Each mass is that of one parabolic band with as many holes and the same conductivity or Seebeck coefficient. Those are of the holes alone, and count the undoped crystal's own among them.", "The values without an axis are for grains of all orientations side by side. In so low a symmetry the axes are the conductivity's principal ones, which are found anew at each doping and temperature.", "While one sign of carrier conducts, the coefficient depends on how the relaxation time changes with energy, and not on its length. The second set of values has scattering in proportion to the density of states, which in doped crystals missed measurements by more, nearly always falling short, and sometimes had the wrong sign.", "The highest power factor is sought among the dopings of 10¹⁷ to 10²¹ per cm³ that give the coefficient the carriers' own sign, and leave the Fermi level within 0.5 eV of the gap.", "Doping only moves the Fermi level in the static crystal's bands, which is crude at 10²¹ per cm³. Phonon drag and polarons are left out, and whether the crystal can be so doped or so heated isn't calculated."], "caution": "Some of these results are doubtful; see the notes after them.", "values": {"net_doping_per_cm3": [1e+18, 1e+19, 1e+20, 1e+21], "seebeck_coefficient_microvolt_per_K": {"300 K": [548, 350, 161, 35], "600 K": [611, 428, 234, 81], "900 K": [57, 410, 288, 121]}, "seebeck_coefficient_with_scattering_by_density_of_states_microvolt_per_K": {"300 K": [498, 302, 120, -9], "600 K": [568, 378, 184, 20], "900 K": [199, 386, 230, 54]}, "seebeck_coefficient_by_axis_microvolt_per_K": {"best conducting": {"300 K": [534, 336, 146, 50], "600 K": [596, 406, 211, 114], "900 K": [-38, 410, 256, 161]}, "second": {"300 K": [573, 376, 185, 26], "600 K": [632, 461, 267, 54], "900 K": [163, 419, 329, 80]}, "third": {"300 K": [566, 369, 180, 17], "600 K": [619, 438, 241, 53], "900 K": [69, 385, 277, 90]}}, "conductivity_over_relaxation_time_1e18_per_ohm_m_s": {"300 K": [0.021, 0.21, 2.0, 11], "600 K": [0.017, 0.16, 1.6, 10], "900 K": [0.066, 0.14, 1.2, 9.0]}, "conductivity_over_relaxation_time_by_axis_1e18_per_ohm_m_s": {"best conducting": {"300 K": [0.039, 0.39, 3.5, 14], "600 K": [0.027, 0.26, 2.4, 14], "900 K": [0.091, 0.2, 1.7, 13]}, "second": {"300 K": [0.016, 0.16, 1.7, 13], "600 K": [0.016, 0.16, 1.6, 12], "900 K": [0.077, 0.17, 1.4, 10]}, "third": {"300 K": [0.0081, 0.081, 0.82, 5.1], "600 K": [0.0074, 0.072, 0.7, 4.4], "900 K": [0.031, 0.064, 0.54, 3.6]}}, "undoped_seebeck_coefficient_microvolt_per_K": {"600 K": -83, "900 K": -52}, "undoped_seebeck_coefficient_with_scattering_by_density_of_states_microvolt_per_K": {"600 K": 180, "900 K": 114}, "undoped_seebeck_coefficient_by_axis_microvolt_per_K": {"best conducting": {"600 K": -306, "900 K": -148}, "second": {"600 K": 78, "900 K": 48}, "third": {"600 K": 164, "900 K": 2}}, "undoped_conductivity_over_relaxation_time_1e18_per_ohm_m_s": {"600 K": 0.0031, "900 K": 0.066}, "undoped_conductivity_over_relaxation_time_by_axis_1e18_per_ohm_m_s": {"best conducting": {"600 K": 0.0042, "900 K": 0.093}, "second": {"600 K": 0.0039, "900 K": 0.074}, "third": {"600 K": 0.0013, "900 K": 0.03}}, "undoped_carriers_of_each_sign_per_cm3": {"600 K": 8.8e+16, "900 K": 2.4e+18}, "fermi_level_below_the_valence_band_top_eV": {"300 K": [-0.1, -0.04, 0.03, 0.19], "600 K": [-0.26, -0.14, -0.02, 0.17], "900 K": [-0.37, -0.27, -0.09, 0.14]}, "conductivity_mass_in_electron_masses": {"300 K": [1.3, 1.3, 1.4, 2.6], "600 K": [1.7, 1.7, 1.8, 2.8], "900 K": [2.2, 2.2, 2.3, 3.1]}, "seebeck_mass_in_electron_masses": {"300 K": [1.5, 1.5, 1.5, 1.2], "600 K": [1.4, 1.4, 1.4, 1.4], "900 K": [1.4, 1.4, 1.4, 1.5]}, "highest_power_factor_over_relaxation_time_1e10_W_per_m_K2_s": {"300 K": 5.2, "600 K": 9.5, "900 K": 14}, "doping_at_that_power_factor_per_cm3": {"300 K": 1e+20, "600 K": 2e+20, "900 K": 5e+20}, "seebeck_coefficient_at_that_power_factor_microvolt_per_K": {"300 K": 161, "600 K": 173, "900 K": 166}, "gap_of_these_bands_eV": 0.82}, "structure": {"cell": {"a": 10.569, "b": 3.668, "c": 11.506, "beta": 116.11}, "sites": [["Bi", "2e", 0.097, 0.25, 0.3704], ["Ga", "2e", 0.6622, 0.25, 0.9172], ["Rh", "2e", 0.2508, 0.25, 0.7552], ["Rh", "2e", 0.4568, 0.25, 0.3543], ["S", "2e", 0.0492, 0.25, 0.7996], ["S", "2e", 0.2504, 0.25, 0.1447], ["S", "2e", 0.457, 0.25, 0.7223], ["S", "2e", 0.6343, 0.25, 0.5693], ["S", "2e", 0.6398, 0.25, 0.1034], ["S", "2e", 0.8554, 0.25, 0.3921]], "relaxed_in": "r²SCAN", "starting_structure": "a calculated one from the Open Quantum Materials Database"}, "ground_state": {"method": "r²SCAN", "program": "dft", "energy_above_hull_meV_per_atom": 3, "magnetic_order": "none"}, "notes_on_the_results": {"notes": ["The undoped crystal's own electrons and holes change the coefficient by 10 μV/K or more up to 10¹⁸ per cm³ at 600 K and up to 10¹⁹ at 900 K, and the second set's often at heavier doping and lower temperature too. Those values hang on the gap, and on giving electrons and holes the same relaxation time. r²SCAN usually makes a gap too narrow. HSE06 gives these bands a gap of 1.55 eV.", "The bands have a gap of 0.82 eV, against a gap of 0.86 eV without spin–orbit coupling.", "Within 0.3 eV of their top, the valence bands have maxima at the zone-boundary point k = (0.5, 0, 0) (one valley) and at the zone-boundary point k = (0.5, 0, 0) (one valley, 0.21 eV lower). Here k is in the reciprocal axes of the conventional cell. Valleys with a barrier of under 15 meV between them count as one.", "The undoped values hang on the gap, and the coefficient above all on the assumption that electrons and holes have the same relaxation time. At 600 and 900 K the two sets disagree even in its sign, so the bands alone don't settle it. At 600 K they hold only for a perfect crystal, since a real one's defects can outnumber so few carriers. At 300 K the gap is too wide for the sums to give them.", "The remaining notes are on the crystal's structure and ground state.", "Spin–orbit coupling narrows the gap in r²SCAN little, if at all. In our tests on such compounds of Pb, Bi or Po, that gap was typically 20 to 30% narrower than HSE06's, which may itself be too wide."]}, "run_times": {"this_property": ["r²SCAN+SOC single point with band energies, 3 runs (20 atoms, 48 k-points): from 45 s (bands at 56 k-points) to 2.0 min (bands at 167 k-points) on 16 vCPUs (Intel Xeon), summing to 3.5 min.", "BoltzTraP2, band interpolation and Boltzmann transport (20 atoms, 16 bands, 216 irreducible k-points): 4 s on 4 vCPUs (AMD EPYC).", "BoltzTraP2, band interpolation and search for valleys (20 atoms, 16 bands, 216 irreducible k-points): 3 s on 4 vCPUs (AMD EPYC).", "Together these used 57 vCPU-minutes."]}}